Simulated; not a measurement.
{"formula": "C9H5NO3", "space_group": "Pbcn", "property": "electric field gradients and quadrupole couplings", "method": {"name": "r²SCAN+rVV10", "program": "dft", "known_error": "In our tests on 74 crystals, 83 quadrupole couplings of various elements lay typically 10% from the measured ones, and within 25% four times in five, though small ones can be far off."}, "notes": ["The gradients are for atoms at rest. Vzz is the tensor's principal value of largest size. A coupling is the size of eQVzz/h, for the isotope's tabulated quadrupole moment Q (Stone, IAEA, INDC(NDS)-0833, 2021). A site's number counts its element's sites in the structure's order.", "Our tests had no ²H, and no ¹⁴N in a molecule. Where water or a CH₃, NH₃ or NH₄ group turns, a measured coupling is an average, and can be far smaller."], "caution": "The crystal's structure or ground state is in some doubt; see the notes after the results.", "values": {"sites": {"C1": {"Vzz_1e21_V_per_m2": -2.73, "asymmetry": 0.58}, "C2": {"Vzz_1e21_V_per_m2": 4.58, "asymmetry": 0.0}, "C3": {"Vzz_1e21_V_per_m2": 4.44, "asymmetry": 0.07}, "C4": {"Vzz_1e21_V_per_m2": 3.64, "asymmetry": 0.12}, "C5": {"Vzz_1e21_V_per_m2": -3.75, "asymmetry": 0.42}, "C6": {"Vzz_1e21_V_per_m2": 3.46, "asymmetry": 0.2}, "H1": {"Vzz_1e21_V_per_m2": 2.83, "asymmetry": 0.03, "isotope": "2H", "quadrupole_coupling_size_MHz": 0.196, "highest_NQR_line_MHz": 0.148}, "H2": {"Vzz_1e21_V_per_m2": 2.85, "asymmetry": 0.03, "isotope": "2H", "quadrupole_coupling_size_MHz": 0.197, "highest_NQR_line_MHz": 0.149}, "H3": {"Vzz_1e21_V_per_m2": 2.65, "asymmetry": 0.07, "isotope": "2H", "quadrupole_coupling_size_MHz": 0.183, "highest_NQR_line_MHz": 0.14}, "O1": {"Vzz_1e21_V_per_m2": -15.8, "asymmetry": 0.33, "isotope": "17O", "quadrupole_coupling_size_MHz": 9.79, "highest_NQR_line_MHz": 2.88}, "O2": {"Vzz_1e21_V_per_m2": -14.4, "asymmetry": 0.16, "isotope": "17O", "quadrupole_coupling_size_MHz": 8.93, "highest_NQR_line_MHz": 2.66}, "N": {"Vzz_1e21_V_per_m2": -1.83, "asymmetry": 0.43, "Vzz_axis": "at 90° to its shortest bond (to C)", "isotope": "14N", "quadrupole_coupling_size_MHz": 0.903, "highest_NQR_line_MHz": 0.774}}}, "structure": {"cell": {"a": 5.107, "b": 18.603, "c": 7.81}, "sites": [["C", "4c", 0, 0.0323, 0.25], ["C", "4c", 0, 0.1432, 0.25], ["C", "4c", 0, 0.8103, 0.25], ["C", "8d", 0.1649, 0.0839, 0.1656], ["C", "8d", 0.192, 0.0781, 0.6644], ["C", "8d", 0.194, 0.1519, 0.6631], ["H", "4c", 0, 0.7521, 0.25], ["H", "8d", 0.1508, 0.3208, 0.0951], ["H", "8d", 0.1643, 0.4548, 0.0995], ["O", "4c", 0, 0.208, 0.25], ["O", "8d", 0.1482, 0.4173, 0.5677], ["N", "4c", 0, 0.9576, 0.25]], "relaxed_in": "r²SCAN+rVV10", "starting_structure": "a measured one from the Crystallography Open Database"}, "ground_state": {"method": "r²SCAN+rVV10", "program": "dft", "energy_above_hull_meV_per_atom": 370, "magnetic_order": "none"}, "notes_on_the_results": {"notes": ["By Löwdin's projections, N's p orbital along the axis of Vzz holds 1.36 electrons, and the two across it 1.22 each on average. These counts move charge from anions to cations, so they compare only between sites with like neighbours, and to about 0.03 electron. In our tests an imbalance of under 0.2 electron followed the gradient poorly.", "The remaining notes are on the crystal's structure and ground state.", "In our tests on crystals of molecules, so narrow a gap in r²SCAN+rVV10 was typically 25 to 40% narrower than HSE06's, which may itself be too narrow."]}, "run_times": {"this_property": ["r²SCAN+rVV10 single point with electric field gradients (72 atoms, 48 k-points): 20 s on 16 vCPUs (Intel Xeon).", "r²SCAN+rVV10 single point (72 atoms, 48 k-points): 58 s on 16 vCPUs (Intel Xeon).", "Together these used 21 vCPU-minutes."]}}